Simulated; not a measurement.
{"formula": "La3Pt4As2", "space_group": "C2/m", "property": "orbital make-up of the electronic states", "method": {"name": "r²SCAN, with Löwdin's projections of the states", "program": "our DFT code", "known_error": "In our tests on 61 crystals, our DFT code and VASP agreed within 0.05 eV on a centre and 1 point on a share nine times in ten, but another choice of orbitals often changes a share by 10 to 60% of itself, and typically moves a centre by 0.1 eV, or by 0.3 for an early metal's d and 0.7 for a metal's p."}, "notes": ["Our DFT code projects the states on free atoms' orbitals, made orthogonal by Löwdin's method, and our own script averages over energy, so counts and shares are approximate.", "A shell's centre is the mean energy of the middle 80% of its filled states, over all its element's atoms, and its marks are the means around their 10% and 90% points. Its count includes its share of the bonds, so a formally empty shell has one too.", "Energies are from the Fermi level, and states are counted down to −12 eV, or −17 for La 5d, As 4s and As 4p. A shell may have gaps between its marks, so its centre is a mean and needn't be a level. Weight in a distant band can pull a mark far out, and the centre too.", "Densities of states are of both spins, and are converged to about 5%, except beside narrow peaks and in dips. Those at the Fermi level are averaged over about 0.1 eV, so beside a steep edge they take in its tail.", "The rest of the states lies in shells that aren't named, such as most elements' outer s, or in no orbital, as between the atoms. Most metals' empty p shells aren't projected on, so their neighbours' counts and shares take in part of that weight.", "The d shell of La is wide enough to take in part of the neighbours' states, so its weight in the filled states and at the Fermi level can be too high.", "The f shell of La is empty in the free atom, so its count is mixed in from other states, and its weight in the filled states and at the Fermi level depends much on the projection.", "These states are calculated without spin–orbit coupling, which would split Pt 5d."], "values": {"filled_shells": {"La 5d": {"electrons_per_atom": 1.9, "centre_eV": -3.0, "lower_mark_eV": -6.9, "upper_mark_eV": -0.7}, "La 4f": {"electrons_per_atom": 0.2, "centre_eV": -2.09, "lower_mark_eV": -4.7, "upper_mark_eV": -0.4}, "Pt 5d": {"electrons_per_atom": 9.0, "centre_eV": -3.29, "lower_mark_eV": -4.9, "upper_mark_eV": -1.5}, "As 4s": {"electrons_per_atom": 1.5, "centre_eV": -11.48, "lower_mark_eV": -11.9, "upper_mark_eV": -6.3}, "As 4p": {"electrons_per_atom": 3.7, "centre_eV": -3.5, "lower_mark_eV": -5.9, "upper_mark_eV": -0.7}}, "states_at_the_fermi_level_per_eV_per_atom": 0.34, "mean_states_per_eV_per_atom_in_ranges_from_the_fermi_level": {"−1.5 to 0 eV": 0.64, "−0.3 to 0 eV": 0.34, "0 to 0.3 eV": 0.35, "0 to 1.5 eV": 0.55}, "shares_at_the_fermi_level_percent": {"Pt 5d": 30, "La 5d": 30, "As 4p": 16, "La 4f": 6, "As 4s": 2, "the rest": 16}, "states_at_the_fermi_level_per_eV_per_atom_of_its_element": {"La 5d": 0.31, "La 4f": 0.062, "Pt 5d": 0.23, "As 4s": 0.027, "As 4p": 0.25}}, "structure": {"cell": {"a": 11.249, "b": 4.315, "c": 8.776, "beta": 106.46}, "sites": [["La", "2a", 0, 0, 0], ["La", "4i", 0.3363, 0, 0.3336], ["Pt", "4i", 0.0544, 0, 0.3837], ["Pt", "4i", 0.2818, 0, 0.9317], ["As", "4i", 0.3896, 0, 0.7187]], "relaxed_in": "r²SCAN", "starting_structure": "a calculated one from the Alexandria database"}, "ground_state": {"method": "r²SCAN", "program": "our DFT code", "energy_above_hull_meV_per_atom": 40, "magnetic_order": "none"}, "notes_on_the_results": {"notes": ["Within 1.5 eV of the Fermi level the density of states, per eV and atom and averaged over about 0.1 eV, is highest (0.93) at −0.80 eV. Within 1.5 eV of the Fermi level it is lowest (0.32) at −0.30 eV."]}, "run_times": {"this_property": ["Our DFT code, r²SCAN single point with density of states (9 atoms, 405 k-points, 2,048-point k-mesh for the density of states): 60 s on 16 vCPUs (AMD EPYC)."]}}